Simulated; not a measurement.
{"formula": "Rb6Au2O", "space_group": "P2_1/c", "property": "Bader charges", "method": {"name": "r²SCAN, with Bader's analysis of the density", "program": "our DFT code", "known_error": "In our tests on over 100 crystals, our DFT code's and VASP's mean charges of an element differed by 0.01 e in the median, and by about 0.3 e at most, in perchlorates, where our DFT code's match a calculation with all the electrons."}, "notes": ["Sites are numbered by element in the order of the structure's list, and are given only where an element's atoms differ by 0.05 e or more.", "A Bader charge is not an oxidation state: in a salt it's usually smaller, and in an alloy it also counts how the atoms share the space.", "Our own script averages the atoms' charges, and gives any maximum of the density on a bond between two like atoms of a non-metal or metalloid to those atoms.", "Electrons between the atoms, as in an electride, count as an atom's unless the density has a maximum there.", "The values leave out spin–orbit coupling."], "caution": "The crystal's structure or ground state is in some doubt; see the notes after the results.", "values": {"mean_charges_e": {"Rb": 0.65, "Au": -1.14, "O": -1.49}, "charges_of_unlike_sites_e": {"Rb1": 0.61, "Rb2": 0.66, "Rb3": 0.67}, "mean_basin_volumes_Å3": {"Rb": 38.6, "Au": 62.0, "O": 21.1}, "electrons_outside_the_atoms_per_formula_unit": 0.13}, "structure": {"cell": {"a": 7.877, "b": 8.805, "c": 13.446, "beta": 124.36}, "sites": [["Rb", "4e", 0.1353, 0.029, 0.2347], ["Rb", "4e", 0.2014, 0.7219, 0.0517], ["Rb", "4e", 0.3363, 0.1556, 0.0478], ["Au", "4e", 0.2885, 0.0949, 0.7497], ["O", "2a", 0, 0, 0]], "relaxed_in": "r²SCAN", "starting_structure": "a calculated one from the Alexandria database"}, "ground_state": {"method": "r²SCAN", "program": "our DFT code", "energy_above_hull_meV_per_atom": 19, "magnetic_order": "ferromagnetic", "kind_of_order_is_decided_in_this_method": false}, "notes_on_the_results": {"notes": ["The density has maxima away from the nuclei, whose 0.13 electrons per formula unit belong to no atom.", "The basins leave out 2% of the cell, where the density is under 0.001 electrons per bohr³ or belongs to no atom.", "The remaining notes are on the crystal's structure and ground state.", "The magnetic order is undecided, since no order with opposed spins was tried. DFT often gives a metal weak moments that the real one lacks, so this one's may not be real."]}, "run_times": {"this_property": ["Our DFT code, r²SCAN single point with Bader charges (18 atoms, 120 k-points, spin-polarised): 3.8 min on 16 vCPUs (Intel Xeon)."]}}